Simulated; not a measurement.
{"formula": "Y2Nb3Si4", "space_group": "P4_12_12", "property": "orbital make-up of the electronic states", "method": {"name": "r²SCAN, with Löwdin's projections of the states", "program": "our DFT code", "known_error": "In our tests on 61 crystals, our DFT code and VASP agreed within 0.05 eV on a centre and 1 point on a share nine times in ten, but another choice of orbitals often changes a share by 10 to 60% of itself, and typically moves a centre by 0.1 eV, or by 0.3 for an early metal's d and 0.7 for a metal's p."}, "notes": ["Our DFT code projects the states on free atoms' orbitals, made orthogonal by Löwdin's method, and our own script averages over energy, so counts and shares are approximate.", "A shell's centre is the mean energy of the middle 80% of its filled states, over all its element's atoms, and its marks are the means around their 10% and 90% points. Its count includes its share of the bonds, so a formally empty shell has one too.", "Energies are from the Fermi level, and states are counted down to −17 eV. A shell may have gaps between its marks, so its centre is a mean and needn't be a level. Weight in a distant band can pull a mark far out, and the centre too.", "Densities of states are of both spins, and are converged to about 5%, except beside narrow peaks and in dips. Those at the Fermi level are averaged over about 0.1 eV, so beside a steep edge they take in its tail.", "The rest of the states lies in shells that aren't named, such as most elements' outer s, or in no orbital, as between the atoms. Most metals' empty p shells aren't projected on, so their neighbours' counts and shares take in part of that weight.", "The d shell of Y is wide enough to take in part of the neighbours' states, so its weight in the filled states and at the Fermi level can be too high."], "values": {"filled_shells": {"Y 4d": {"electrons_per_atom": 2.3, "centre_eV": -2.33, "lower_mark_eV": -7.1, "upper_mark_eV": -0.4}, "Nb 4d": {"electrons_per_atom": 4.4, "centre_eV": -2.13, "lower_mark_eV": -5.5, "upper_mark_eV": -0.5}, "Si 3p": {"electrons_per_atom": 2.9, "centre_eV": -2.99, "lower_mark_eV": -5.6, "upper_mark_eV": -1.3}}, "states_at_the_fermi_level_per_eV_per_atom": 0.37, "mean_states_per_eV_per_atom_in_ranges_from_the_fermi_level": {"−1.5 to 0 eV": 0.66, "−0.3 to 0 eV": 0.44, "0 to 0.3 eV": 0.34, "0 to 1.5 eV": 0.38}, "shares_at_the_fermi_level_percent": {"Nb 4d": 61, "Y 4d": 22, "Si 3p": 11, "the rest": 6}, "states_at_the_fermi_level_per_eV_per_atom_of_its_element": {"Y 4d": 0.36, "Nb 4d": 0.67, "Si 3p": 0.091}}, "structure": {"cell": {"a": 7.054, "c": 13.047}, "sites": [["Y", "8b", 0.001, 0.3413, 0.0327], ["Nb", "4a", 0.6722, 0.6722, 0], ["Nb", "8b", 0.0087, 0.1523, 0.6263], ["Si", "8b", 0.047, 0.7068, 0.9373], ["Si", "8b", 0.134, 0.2044, 0.817]], "relaxed_in": "r²SCAN", "starting_structure": "a calculated one from the Materials Cloud three-dimensional crystals database, as copied in the data set Massive Atomic Diversity"}, "ground_state": {"method": "r²SCAN", "program": "our DFT code", "energy_above_hull_meV_per_atom": 0, "magnetic_order": "none"}, "notes_on_the_results": {"notes": ["Within 1.5 eV of the Fermi level the density of states, per eV and atom and averaged over about 0.1 eV, is highest (0.87) at −1.35 eV. Within 1.5 eV of the Fermi level it is lowest (0.17) at +0.40 eV."]}, "run_times": {"this_property": ["Our DFT code, r²SCAN single point with density of states (36 atoms, 75 k-points, 500-point k-mesh for the density of states): 2.5 min on 16 vCPUs (AMD EPYC)."]}}